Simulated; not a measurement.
{"formula": "NaTlNpBr6", "space_group": "P-31c", "property": "band gap", "method": {"name": "HSE06, without phonons or spin–orbit coupling", "program": "dft", "known_error": "We have no test on such magnets, and in our tests on four magnetic dioxides of actinides HSE06 missed the measured gap by 0.3 eV on average."}, "notes": ["The least direct gap is taken within one spin.", "Spin–orbit coupling, which is left out, may narrow this gap.", "In our tests on 202 insulators with thallium, it took 0.15 eV off the gap in the median, and up to 1.0.", "HSE06's band edges were sought on its k-mesh, at points where the ground state's bands lie at or near their edges, and where its own levels pointed to a narrower gap. So a place that symmetry doesn't fix is usually taken from those bands, and is only rough.", "HSE06 with spin–orbit coupling isn't set up here for magnets.", "Coordinates of k are in the reciprocal axes of the conventional cell.", "The remaining notes are on the crystal's structure and ground state.", "A partly filled 5f shell has several states in r²SCAN, and a calculation can end in one that is up to 0.1 eV per atom above the lowest, with another gap and another ranking of the magnetic orders.", "The ground state's moments on neptunium are the spins alone, without the orbital moments that spin–orbit coupling brings. The real moments on neptunium, and their order, may be quite different, or they may vanish.", "r²SCAN puts the filled 5f levels of neptunium too high and the empty ones too low, so the real gap may be much wider than r²SCAN's, as it was by 1.5 to 2 eV in our tests of three dioxides.", "r²SCAN+rVV10 can choose the wrong magnetic order, or give one to a crystal that really has none."], "caution": "The crystal's structure or ground state is in some doubt; see the notes after the results.", "structure": {"cell": {"a": 7.396, "c": 13.522}, "sites": [["Na", "2c", "1/3", "2/3", 0.25], ["Tl", "2b", 0, 0, 0], ["Np", "2d", "2/3", "1/3", 0.25], ["Br", "12i", 0.0165, 0.3754, 0.6311]], "relaxed_in": "r²SCAN+rVV10", "starting_structure": "a calculated one from the Alexandria database"}, "values": {"band_gap_eV": 2.27, "gap_type": "between opposite spins", "valence_top_at": "Γ", "conduction_bottom_at": "near k = (0.33, 0.33, 0.44)", "least_direct_gap_eV": 2.42, "least_direct_gap_at": "Γ", "band_gap_with_spin_orbit_eV": null}, "ground_state": {"method": "r²SCAN+rVV10", "program": "dft", "energy_above_hull_meV_per_atom": 22, "band_gap_eV": 1.46, "magnetic_order": "ferromagnetic", "kind_of_order_is_decided_in_this_method": false}, "notes_on_the_results": {"notes": ["The valence top is in the minority spin, and the conduction bottom in the other.", "The remaining notes are on the crystal's structure and ground state.", "The magnetic order is undecided, since the lowest states are too close to rank with confidence.", "The magnetic order is in doubt, since the runs that ranked the orders may have filled the orbitals differently."]}, "run_times": {"this_property": ["HSE06 single point with band energies (18 atoms, 12 k-points, bands at 3 k-points, spin-polarised): 7.2 min on 16 vCPUs (Intel Xeon).", "HSE06 single point with band energies (18 atoms, 12 k-points, bands at 3 k-points, spin-polarised): 4.8 min on 32 vCPUs (Intel Xeon).", "PBEsol+U single point, 2 runs (18 atoms, 2×2×2 k-mesh, spin-polarised): 23 s to 4.7 min each on 4 vCPUs (Intel Xeon).", "PBEsol+U search for the lowest filling of the orbitals (18 atoms, 2×2×2 k-mesh, spin-polarised, light settings): 10 min on 4 vCPUs (Intel Xeon).", "Together these used 5.5 vCPU-hours."]}}